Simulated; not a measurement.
{"material": "amorphous Al₀.₆Si₀.₄O₁.₇ on monolayer MoS₂", "family": "amorphous insulators on monolayer channels", "design": {"channel": "MoS2", "host": "Al", "guest": "Si", "share": 0.4, "nitrogen": 0}, "what": "one periodic stack of amorphous Al₀.₆Si₀.₄O₁.₇ and monolayer MoS₂, with two interfaces", "formula": "Al30Mo12H8O89S24Si20", "method": "A stack is periodic, with one perfect trigonal prismatic sheet of 12 formula units between the two faces of a film of the insulator. The film was melted and quenched alone by the learned potential PET-MAD, with every mass set to 25 u, and four hydrogens on each face, which extra anions balance (two H₂O in an oxide). Restraints kept it within 21 Å, the anions apart, and each hydrogen on an anion near its face. That potential, with D3's dispersion, laid the sheet on the film and set the stack's height. Then r²SCAN+rVV10 relaxed its atoms for up to about eight steps at Γ, and r²SCAN at one other k-point lined up the sheet and the film's middle by the potentials at their atoms. The insulator's edges are medians over 6 cells of the glass alone, which PET-MAD quenched and r²SCAN relaxed. They are from PBE0 with 1/ε∞ of exact exchange, in one snapshot of PET-MAD's zero-point and 300 K vibrations. The sheet is cut from the 2H crystal, as r²SCAN+rVV10 relaxes that. Its edges are the free sheet's in HSE06, each moved as spin–orbit coupling moves r²SCAN's. The code is our DFT code, but for the crystal, the spin–orbit shifts and the glass's ε∞, which are VASP's.", "check_against_measurements": {"summary": "This method failed its check, against 20 barriers for holes by photoemission on MoS₂ and WS₂ of one or more layers. A change of insulator was 1.31 eV off (root mean square), where 0.5 was allowed and predicting no change gives 1.28. The values were 1.0 eV off, and the worst, one each of TiO₂ and ZnO, 2.5 eV. Three changes of channel on silica were 0.95 eV off, against 0.57. Six conduction edges by internal photoemission were from 0.4 eV too low to 1.4 eV too high. These figures are from before hydrogen was tethered to the anions in the melt. The channel's gap, which the barrier for electrons subtracts, is unchecked, as are the density, the permittivity and the bonds.", "properties": {}}, "caveats": ["The barriers rest on the dipoles of the film's faces, which the potential and the assumed amount of hydrogen set, and the standard errors leave that out. The potential feels no long-range field, and nothing keeps a film unpolarised. So a stack's barriers are for the film's middle, between faces whose own can differ by 2 eV. An insulator that is grown on a sheet may meet it quite differently, and its screening of the sheet's gap isn't included.", "A stack has a gap if r²SCAN gives it over 0.3 eV at its one k-point. The others are averaged in, and the mean is unsound if they are the majority.", "By our own rule, a cell is partly crystallised if its cations' strongest Bragg peak is over half a perfect crystal's. Glassy ones have 0.15 to 0.4 of it, and some lie between.", "The hybrid's gaps of these glasses can miss those of real films by about 2 eV either way. Silica's is 9.9 eV against a measured 8.9 (Afanas'ev and Stesmans, 2000).", "The quick quench leaves defects in some films, such as molecules of water, or silicon with under four anions."], "against_photoemission": "This very pair wasn't compared. In the check's Al₂O₃ on monolayer MoS₂, the insulator's conduction edge over the channel's valence edge is 0.31 eV above one group's measured value, and the barrier for holes is 0.61 eV below one group's measured value. In the check's Al₂O₃ on multilayer MoS₂, the barrier for holes is within 0.1 eV of the median of 2 series of measurements (whose values span 0.0 eV). In the check's Al₀.₇₁Hf₀.₂₉O₁.₆₅ on multilayer MoS₂, the barrier for holes is 0.25 eV below one group's measured value. This design may miss by another amount.", "this_stack": {"electron_barrier_ev": 2.211, "hole_barrier_ev": 3.842, "r2scan_gap_at_one_k_point_ev": 2.125}, "mean_of_all_stacks": {"electron_barrier_ev": 2.426, "hole_barrier_ev": 3.625, "percent_with_a_gap": 100.0}, "partly_crystallised": false, "strongest_bragg_peak_of_the_cations": 0.206, "closest_pair_across_without_hydrogen": {"atoms": "S–Al", "angstrom": 2.77}, "hydrogens_on_no_anion": 0, "oxygens_with_two_or_more_hydrogens": 1, "silicons_with_under_four_anions": 0, "quench_ps": 14.4, "structure_from_learned_potential": {"lattice_angstrom": [[11.0, 0.0, 0.0], [-5.5, 9.526, 0.0], [0.0, 0.0, 26.45]], "sites_fractional": [["Mo", 0.1676, 0.6545, 0.0573], ["S", 0.8358, 0.3231, 0.9999], ["S", 0.836, 0.3237, 0.1174], ["Mo", 0.3337, 0.9884, 0.0582], ["S", 0.0009, 0.6565, 0.9993], ["S", 0.0033, 0.6572, 0.1167], ["Mo", 0.1677, 0.1554, 0.0586], ["S", 0.8355, 0.8237, 0.9997], ["S", 0.8354, 0.8237, 0.117], ["Mo", 0.335, 0.4893, 0.0579], ["S", 0.002, 0.1566, 0.9997], ["S", 0.0016, 0.1568, 0.1173], ["Mo", 0.5028, 0.8226, 0.0573], ["S", 0.1678, 0.488, 0.9991], ["S", 0.169, 0.4903, 0.1168], ["Mo", 0.5022, 0.3235, 0.0588], ["S", 0.1676, 0.9895, 0.9995], ["S", 0.1686, 0.9892, 0.1171], ["Mo", 0.6693, 0.6569, 0.0583], ["S", 0.3355, 0.3217, 0.9998], ["S", 0.3347, 0.3234, 0.1173], ["Mo", 0.8357, 0.9901, 0.0584], ["S", 0.5028, 0.6556, 0.999], ["S", 0.502, 0.6569, 0.1165], ["Mo", 0.6691, 0.1565, 0.0588], ["S", 0.3351, 0.8226, 0.9988], ["S", 0.3349, 0.8202, 0.1151], ["Mo", 0.8355, 0.4899, 0.0585], ["S", 0.5015, 0.156, 0.0008], ["S", 0.5007, 0.1556, 0.1173], ["Mo", 0.0019, 0.8235, 0.0584], ["S", 0.6687, 0.4897, 0.9997], ["S", 0.6691, 0.491, 0.1173], ["Mo", 0.0023, 0.3229, 0.0585], ["S", 0.67, 0.9913, 0.9993], ["S", 0.6678, 0.9889, 0.117], ["Al", 0.172, 0.8838, 0.4601], ["Al", 0.7469, 0.4084, 0.6709], ["Si", 0.4625, 0.8114, 0.8379], ["O", 0.9227, 0.6732, 0.4027], ["O", 0.2078, 0.2032, 0.3137], ["Si", 0.3408, 0.3661, 0.7404], ["O", 0.8752, 0.2097, 0.5531], ["O", 0.1783, 0.291, 0.7521], ["O", 0.1309, 0.0085, 0.5753], ["Al", 0.0459, 0.7635, 0.3523], ["Al", 0.4449, 0.9217, 0.5633], ["O", 0.1089, 0.6916, 0.5699], ["O", 0.1077, 0.1901, 0.5218], ["O", 0.6779, 0.6177, 0.362], ["Si", 0.2964, 0.8048, 0.665], ["Si", 0.7811, 0.9273, 0.457], ["O", 0.7569, 0.2727, 0.6358], ["O", 0.091, 0.7775, 0.74], ["O", 0.5016, 0.3867, 0.3084], ["O", 0.3656, 0.9991, 0.4667], ["O", 0.2407, 0.3228, 0.4446], ["O", 0.2506, 0.9222, 0.658], ["O", 0.0146, 0.8111, 0.5056], ["O", 0.4774, 0.5479, 0.6027], ["Si", 0.3672, 0.1625, 0.7936], ["Al", 0.0627, 0.3001, 0.5556], ["O", 0.0072, 0.237, 0.3365], ["O", 0.8854, 0.0687, 0.4285], ["Si", 0.0315, 0.6216, 0.7108], ["O", 0.2985, 0.2182, 0.8341], ["Al", 0.8642, 0.1079, 0.3665], ["O", 0.7344, 0.7272, 0.7789], ["O", 0.1376, 0.4833, 0.4197], ["O", 0.4262, 0.4904, 0.7845], ["Al", 0.2267, 0.5805, 0.3634], ["O", 0.3986, 0.803, 0.6187], ["Si", 0.6614, 0.497, 0.3219], ["O", 0.2791, 0.4151, 0.8889], ["Si", 0.3911, 0.9794, 0.2704], ["Al", 0.2637, 0.8453, 0.7704], ["O", 0.3256, 0.0789, 0.289], ["O", 0.8496, 0.9512, 0.5165], ["O", 0.8682, 0.4235, 0.4443], ["Al", 0.6306, 0.0512, 0.3336], ["O", 0.0363, 0.1593, 0.8384], ["O", 0.7896, 0.7962, 0.4358], ["O", 0.0064, 0.5167, 0.758], ["Al", 0.5619, 0.6681, 0.7972], ["Si", 0.5718, 0.8807, 0.7205], ["O", 0.6089, 0.0271, 0.6924], ["O", 0.3748, 0.8437, 0.721], ["O", 0.6393, 0.2496, 0.8983], ["O", 0.3796, 0.2449, 0.507], ["O", 0.753, 0.5805, 0.2721], ["Si", 0.8664, 0.3733, 0.7768], ["O", 0.1412, 0.6969, 0.4663], ["O", 0.3744, 0.7828, 0.5189], ["O", 0.3954, 0.2612, 0.606], ["Al", 0.0207, 0.5725, 0.422], ["Al", 0.7477, 0.3223, 0.3966], ["Al", 0.4487, 0.761, 0.4577], ["O", 0.6142, 0.244, 0.4452], ["O", 0.1214, 0.3118, 0.6159], ["O", 0.7796, 0.4095, 0.8179], ["Al", 0.7806, 0.0028, 0.569], ["O", 0.5569, 0.0683, 0.2782], ["O", 0.6823, 0.8269, 0.6013], ["Si", 0.8295, 0.8616, 0.744], ["O", 0.7616, 0.313, 0.7263], ["O", 0.2608, 0.0066, 0.7705], ["O", 0.0831, 0.0584, 0.2245], ["O", 0.3862, 0.1874, 0.3937], ["O", 0.5339, 0.8175, 0.7806], ["Si", 0.7619, 0.6482, 0.4148], ["O", 0.3721, 0.4179, 0.6832], ["O", 0.1506, 0.086, 0.6747], ["Al", 0.0278, 0.9794, 0.5234], ["O", 0.128, 0.3226, 0.2437], ["O", 0.9382, 0.1847, 0.7013], ["O", 0.493, 0.025, 0.3817], ["Si", 0.1467, 0.3147, 0.3043], ["O", 0.9013, 0.2553, 0.7927], ["Al", 0.5073, 0.0798, 0.8822], ["Al", 0.2452, 0.0555, 0.6227], ["O", 0.3363, 0.9348, 0.2127], ["O", 0.5668, 0.4327, 0.8561], ["Si", 0.4681, 0.4222, 0.6363], ["O", 0.8938, 0.8306, 0.6919], ["O", 0.7234, 0.965, 0.3368], ["O", 0.3219, 0.8407, 0.306], ["O", 0.1637, 0.6493, 0.6751], ["Al", 0.3934, 0.3993, 0.8495], ["O", 0.4889, 0.6846, 0.8557], ["Si", 0.9643, 0.6896, 0.552], ["O", 0.5501, 0.9528, 0.8691], ["Al", 0.0447, 0.1662, 0.6534], ["O", 0.5258, 0.736, 0.6898], ["O", 0.8928, 0.7434, 0.5924], ["O", 0.3356, 0.0177, 0.8982], ["O", 0.6288, 0.0296, 0.567], ["O", 0.3895, 0.5848, 0.4669], ["O", 0.6849, 0.5261, 0.4558], ["O", 0.3081, 0.7885, 0.8241], ["O", 0.9865, 0.9904, 0.7633], ["O", 0.0382, 0.8686, 0.3077], ["O", 0.9096, 0.0262, 0.6167], ["O", 0.091, 0.6242, 0.3572], ["Al", 0.3336, 0.8675, 0.3705], ["O", 0.7444, 0.9392, 0.7311], ["Al", 0.7366, 0.4235, 0.4881], ["Al", 0.0969, 0.9484, 0.7213], ["O", 0.4124, 0.2664, 0.7454], ["O", 0.8576, 0.5297, 0.5349], ["Si", 0.2331, 0.4604, 0.461], ["O", 0.3633, 0.7381, 0.3964], ["O", 0.2509, 0.4721, 0.3244], ["O", 0.1891, 0.879, 0.3927], ["O", 0.6126, 0.4358, 0.6549], ["O", 0.763, 0.1952, 0.3674], ["Si", 0.4518, 0.2135, 0.5541], ["O", 0.6232, 0.2875, 0.5438], ["Al", 0.1909, 0.6495, 0.5232], ["Si", 0.2267, 0.2021, 0.4818], ["O", 0.1438, 0.0377, 0.466], ["O", 0.8948, 0.5688, 0.6782], ["Al", 0.0018, 0.1818, 0.7682], ["Al", 0.3755, 0.23, 0.331], ["Al", 0.8437, 0.8409, 0.6276], ["O", 0.7309, 0.4162, 0.3495], ["O", 0.5125, 0.1776, 0.8184], ["Si", 0.6351, 0.3348, 0.8497], ["Al", 0.7274, 0.2181, 0.5728], ["O", 0.6209, 0.89, 0.4639], ["Al", 0.5147, 0.7126, 0.625], ["Al", 0.7735, 0.1766, 0.6906], ["O", 0.3967, 0.0534, 0.574], ["Si", 0.4615, 0.1185, 0.4251], ["O", 0.1545, 0.4636, 0.5171], ["Al", 0.1391, 0.0307, 0.2821], ["H", 0.0026, 0.9794, 0.2098], ["H", 0.0981, 0.2327, 0.2271], ["H", 0.2905, 0.8353, 0.2068], ["H", 0.757, 0.521, 0.2464], ["H", 0.2756, 0.9186, 0.9028], ["H", 0.0497, 0.2385, 0.8586], ["H", 0.1274, 0.1616, 0.8411], ["H", 0.3055, 0.5088, 0.899]]}, "structure_after_r2scan": {"lattice_angstrom": [[11.0, 0.0, 0.0], [-5.5, 9.526, 0.0], [0.0, 0.0, 26.45]], "sites_fractional": [["Mo", 0.1582, 0.6014, 0.0535], ["S", 0.8264, 0.2689, 0.9941], ["S", 0.8256, 0.2684, 0.1124], ["Mo", 0.3246, 0.9341, 0.0531], ["S", 0.9921, 0.6017, 0.9943], ["S", 0.9916, 0.6013, 0.1125], ["Mo", 0.1592, 0.1021, 0.0527], ["S", 0.8254, 0.7685, 0.9943], ["S", 0.8253, 0.7687, 0.1125], ["Mo", 0.3256, 0.435, 0.0528], ["S", 0.992, 0.1023, 0.994], ["S", 0.993, 0.1025, 0.1119], ["Mo", 0.4926, 0.7684, 0.0532], ["S", 0.1581, 0.4357, 0.9946], ["S", 0.1594, 0.435, 0.1124], ["Mo", 0.4924, 0.2683, 0.052], ["S", 0.157, 0.9335, 0.9945], ["S", 0.1587, 0.9357, 0.1122], ["Mo", 0.6586, 0.602, 0.0533], ["S", 0.3255, 0.2687, 0.9933], ["S", 0.3264, 0.2682, 0.1117], ["Mo", 0.8259, 0.9353, 0.0533], ["S", 0.4924, 0.602, 0.9939], ["S", 0.4916, 0.6013, 0.1122], ["Mo", 0.6601, 0.1016, 0.0531], ["S", 0.3251, 0.7675, 0.9942], ["S", 0.3254, 0.7682, 0.1121], ["Mo", 0.8253, 0.4349, 0.0532], ["S", 0.4922, 0.0975, 0.994], ["S", 0.4926, 0.1025, 0.1114], ["Mo", 0.9916, 0.7681, 0.0535], ["S", 0.6599, 0.4372, 0.9942], ["S", 0.6576, 0.434, 0.1119], ["Mo", 0.9922, 0.2688, 0.0533], ["S", 0.6598, 0.9346, 0.9942], ["S", 0.6593, 0.9352, 0.1124], ["Al", 0.1739, 0.8953, 0.4612], ["Al", 0.7507, 0.4236, 0.6722], ["Si", 0.4618, 0.8251, 0.8406], ["O", 0.9238, 0.6839, 0.4034], ["O", 0.209, 0.2105, 0.3154], ["Si", 0.3437, 0.381, 0.7412], ["O", 0.8783, 0.2228, 0.5552], ["O", 0.1803, 0.3064, 0.7514], ["O", 0.136, 0.0226, 0.576], ["Al", 0.0479, 0.7738, 0.353], ["Al", 0.4481, 0.9352, 0.565], ["O", 0.1109, 0.7037, 0.5715], ["O", 0.11, 0.2029, 0.5229], ["O", 0.6762, 0.6281, 0.3643], ["Si", 0.2995, 0.8186, 0.6671], ["Si", 0.784, 0.9397, 0.4588], ["O", 0.7592, 0.287, 0.6371], ["O", 0.0939, 0.7924, 0.7414], ["O", 0.5011, 0.398, 0.3093], ["O", 0.3673, 0.0104, 0.4682], ["O", 0.2447, 0.3362, 0.4459], ["O", 0.2523, 0.9344, 0.6593], ["O", 0.018, 0.824, 0.5069], ["O", 0.4814, 0.564, 0.604], ["Si", 0.3705, 0.1784, 0.7945], ["Al", 0.066, 0.3134, 0.557], ["O", 0.0096, 0.2487, 0.3377], ["O", 0.8893, 0.0813, 0.4304], ["Si", 0.0349, 0.6357, 0.7129], ["O", 0.3008, 0.2378, 0.8331], ["Al", 0.8679, 0.1197, 0.3683], ["O", 0.7356, 0.742, 0.7797], ["O", 0.1394, 0.4943, 0.4211], ["O", 0.429, 0.5066, 0.7847], ["Al", 0.2287, 0.5903, 0.3646], ["O", 0.4019, 0.8172, 0.6207], ["Si", 0.6603, 0.5076, 0.3241], ["O", 0.2761, 0.427, 0.8883], ["Si", 0.3954, 0.9895, 0.2705], ["Al", 0.2659, 0.8606, 0.7727], ["O", 0.33, 0.0891, 0.2896], ["O", 0.8519, 0.9639, 0.5182], ["O", 0.8703, 0.4355, 0.4458], ["Al", 0.6341, 0.0613, 0.3354], ["O", 0.0401, 0.1734, 0.8385], ["O", 0.7932, 0.8086, 0.4378], ["O", 0.0077, 0.5315, 0.7605], ["Al", 0.5632, 0.6847, 0.7976], ["Si", 0.5742, 0.8975, 0.7229], ["O", 0.6118, 0.044, 0.6946], ["O", 0.3784, 0.8608, 0.723], ["O", 0.6357, 0.2625, 0.9004], ["O", 0.3818, 0.2573, 0.5083], ["O", 0.7557, 0.5934, 0.2755], ["Si", 0.8675, 0.3874, 0.7787], ["O", 0.1421, 0.7078, 0.468], ["O", 0.3768, 0.7962, 0.5206], ["O", 0.4002, 0.2772, 0.6071], ["Al", 0.0229, 0.584, 0.4233], ["Al", 0.7491, 0.3323, 0.3984], ["Al", 0.4508, 0.7746, 0.459], ["O", 0.6158, 0.2541, 0.447], ["O", 0.126, 0.3263, 0.617], ["O", 0.7808, 0.4216, 0.8203], ["Al", 0.7843, 0.0177, 0.5708], ["O", 0.561, 0.0771, 0.2799], ["O", 0.6854, 0.8424, 0.6039], ["Si", 0.832, 0.8763, 0.7447], ["O", 0.7651, 0.329, 0.7277], ["O", 0.2623, 0.0217, 0.7715], ["O", 0.09, 0.069, 0.2246], ["O", 0.3891, 0.1984, 0.3946], ["O", 0.5398, 0.8395, 0.7834], ["Si", 0.7638, 0.6601, 0.4163], ["O", 0.3768, 0.4339, 0.6841], ["O", 0.1536, 0.0996, 0.6757], ["Al", 0.0305, 0.9923, 0.5247], ["O", 0.1335, 0.3328, 0.2453], ["O", 0.941, 0.1995, 0.702], ["O", 0.4952, 0.0356, 0.3831], ["Si", 0.15, 0.3236, 0.3058], ["O", 0.9029, 0.2688, 0.7936], ["Al", 0.501, 0.0907, 0.8894], ["Al", 0.2473, 0.0673, 0.6242], ["O", 0.3421, 0.9499, 0.2127], ["O", 0.5676, 0.4466, 0.857], ["Si", 0.4724, 0.4377, 0.6373], ["O", 0.8942, 0.844, 0.6927], ["O", 0.7272, 0.9756, 0.3393], ["O", 0.3252, 0.8515, 0.3068], ["O", 0.1683, 0.6624, 0.6779], ["Al", 0.396, 0.4172, 0.8504], ["O", 0.49, 0.6977, 0.8562], ["Si", 0.967, 0.7027, 0.5534], ["O", 0.5423, 0.9633, 0.8741], ["Al", 0.0491, 0.1813, 0.6549], ["O", 0.5276, 0.7513, 0.6926], ["O", 0.8948, 0.7567, 0.5934], ["O", 0.3254, 0.0345, 0.8884], ["O", 0.6318, 0.0434, 0.5684], ["O", 0.3918, 0.5985, 0.4681], ["O", 0.6872, 0.539, 0.4578], ["O", 0.307, 0.7962, 0.8248], ["O", 0.9892, 0.0049, 0.7639], ["O", 0.0421, 0.8783, 0.308], ["O", 0.9146, 0.0409, 0.6178], ["O", 0.0929, 0.6343, 0.3585], ["Al", 0.3355, 0.8786, 0.3711], ["O", 0.7475, 0.9552, 0.7324], ["Al", 0.7397, 0.4369, 0.4896], ["Al", 0.1031, 0.9654, 0.7236], ["O", 0.4144, 0.2805, 0.7455], ["O", 0.8602, 0.5422, 0.5364], ["Si", 0.2358, 0.4729, 0.4624], ["O", 0.3644, 0.7493, 0.3976], ["O", 0.2544, 0.4812, 0.3265], ["O", 0.1909, 0.8891, 0.3938], ["O", 0.6175, 0.4527, 0.656], ["O", 0.7664, 0.2067, 0.3689], ["Si", 0.4542, 0.2266, 0.5555], ["O", 0.6254, 0.3004, 0.5451], ["Al", 0.1936, 0.6624, 0.5248], ["Si", 0.2288, 0.2145, 0.483], ["O", 0.1464, 0.0502, 0.467], ["O", 0.8996, 0.5832, 0.6794], ["Al", 0.0051, 0.1977, 0.7691], ["Al", 0.3776, 0.2393, 0.3317], ["Al", 0.8473, 0.8555, 0.6287], ["O", 0.7265, 0.4248, 0.3524], ["O", 0.5154, 0.1941, 0.8188], ["Si", 0.6335, 0.346, 0.851], ["Al", 0.7304, 0.232, 0.5741], ["O", 0.6234, 0.9027, 0.4655], ["Al", 0.5181, 0.7274, 0.6277], ["Al", 0.777, 0.1924, 0.6922], ["O", 0.3999, 0.0672, 0.5761], ["Si", 0.4637, 0.1293, 0.4264], ["O", 0.1574, 0.4766, 0.5184], ["Al", 0.144, 0.04, 0.2822], ["H", 0.0101, 0.9902, 0.2096], ["H", 0.1043, 0.2434, 0.2284], ["H", 0.3409, 0.8691, 0.1982], ["H", 0.7431, 0.5393, 0.2455], ["H", 0.2566, 0.956, 0.9073], ["H", 0.0505, 0.2483, 0.8605], ["H", 0.1321, 0.1769, 0.8413], ["H", 0.2936, 0.5175, 0.8991]]}, "definitions": "The barrier for holes is the channel's valence edge less the insulator's, and that for electrons is the insulator's conduction edge less the channel's. By our own rule, the glass's valence edge passes over one filled level for every 20 anions, which in oxides usually puts it 0.2 to 0.7 eV under the highest, and with nitrogen can put it further. Its conduction edge passes over up to as many empty levels that are spread over fewer than ten atoms.", "run_times": ["r²SCAN and HSE06 on the channel in our DFT code, 2 runs (3 to 12 atoms): 8 to 30 s each on 16 vCPUs (AMD EPYC, Intel Xeon).", "melt, quench and vibrations of the glass with PET-MAD, 6 runs (116 atoms): 2,317 to 2,415 s each on 4 vCPUs (AMD EPYC).", "r²SCAN relaxation of the glass in our DFT code, 6 runs (116 atoms): 118 to 211 s each on 16 vCPUs (AMD EPYC, Intel Xeon).", "levels of the glass in our DFT code, once with HSE06 and twice with dielectric-dependent PBE0, 6 runs (116 atoms): 167 to 314 s each on 16 vCPUs (AMD EPYC, Intel Xeon).", "melt and quench of the film with PET-MAD, 16 runs (147 atoms): 955 to 2,383 s each on 4 vCPUs (AMD EPYC, Intel Xeon).", "relaxation of the sheet on the film with PET-MAD and D3, 16 runs (183 atoms): 192 to 834 s each on 4 vCPUs (AMD EPYC, Intel Xeon).", "r²SCAN+rVV10 relaxation of the stack in our DFT code, 16 runs (183 atoms): 45 to 253 s each on 16 vCPUs (AMD EPYC, Intel Xeon)."]}